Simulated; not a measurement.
{"material": "amorphous Zn₅₉Si₂₁W₂₀ oxide", "nominal_atomic_percent": {"O": 61.69, "Si": 8.05, "W": 7.66, "Zn": 22.61}, "how_its_cells_were_made": "The learned potential PET-MAD-S 1.6 cooled 6 melts of about 101 atoms (starting temperature 2500 to 4100 K) at 56 to 89 K/ps, with its pressure corrected to DFT's, to 45% of their starting temperature, and then to 300 K in a few ps. VASP, in r²SCAN+rVV10 without spin, then relaxed each glass's atoms and volume at 0 K. Springs kept the hot anions from pairing. So fast a quench leaves more disorder than a real glass has, and the composition may really crystallise or unmix.", "cell": "Number 1 of 6. One cell's values scatter about the glass's.", "atoms_in_the_cell": {"O": 63, "Si": 8, "W": 8, "Zn": 23}, "structure": {"method": "A learned potential's quench, last relaxed in r²SCAN+rVV10 by our DFT code.", "cubic_cell_side_angstrom": 10.93, "positions_angstrom": {"O": [[4.06, 9.77, 3.73], [8.9, 8.19, 6.01], [6.35, 6.86, 7.39], [3.7, 4.08, 1.18], [7.36, 7.4, 3.69], [3.19, 7.41, 8.07], [0.12, 8.21, 8.1], [9.07, 10.36, 3.29], [2.57, 8.43, 5.39], [1.39, 2.8, 0.44], [3.37, 1.29, 9.78], [1.59, 6.46, 10.44], [1.29, 3.39, 3.73], [1.51, 9.68, 3.24], [1.98, 10.7, 7.85], [6.27, 10.79, 3.66], [8.25, 8.8, 1.24], [10.03, 5.14, 7.7], [5.58, 9.19, 1.41], [8.55, 2.87, 7.46], [6.04, 2.2, 9.27], [2.48, 9.53, 10.28], [10.47, 7.36, 3.87], [7.65, 0.93, 1.59], [6.26, 7.89, 10.15], [5.18, 1.39, 0.87], [9.74, 2.16, 1.0], [2.87, 0.81, 2.09], [2.85, 2.91, 5.83], [10.24, 9.55, 10.46], [9.74, 4.68, 3.94], [8.69, 6.16, 1.58], [9.4, 6.83, 10.09], [0.01, 9.81, 5.83], [3.88, 0.17, 5.96], [1.68, 0.92, 4.57], [1.72, 5.12, 8.13], [8.3, 8.9, 8.45], [7.27, 3.41, 0.41], [7.68, 5.0, 8.81], [10.68, 1.75, 9.5], [5.66, 8.86, 5.84], [0.99, 5.55, 2.14], [8.75, 2.19, 3.83], [0.35, 2.69, 6.15], [7.91, 5.01, 6.06], [5.64, 3.55, 6.76], [4.29, 4.95, 4.1], [2.83, 7.35, 3.11], [4.87, 9.91, 8.63], [0.17, 0.8, 2.49], [6.91, 4.79, 3.11], [0.16, 7.99, 1.48], [9.62, 0.02, 7.71], [6.06, 6.52, 1.53], [1.26, 5.66, 5.21], [10.26, 4.19, 10.47], [5.14, 2.42, 4.33], [3.81, 5.45, 6.47], [4.2, 5.11, 9.03], [6.57, 0.52, 6.37], [7.63, 0.36, 10.06], [3.9, 7.28, 0.44]], "Si": [[5.41, 7.79, 0.63], [2.81, 8.79, 3.83], [7.38, 6.26, 2.52], [3.17, 5.77, 7.94], [8.57, 4.51, 7.49], [1.47, 2.47, 5.01], [10.81, 2.71, 10.81], [1.62, 0.38, 2.98]], "W": [[5.44, 10.55, 5.31], [6.69, 1.8, 10.88], [0.17, 5.74, 3.74], [9.67, 8.13, 0.45], [4.46, 3.63, 5.36], [3.22, 10.62, 9.1], [9.18, 1.1, 2.52], [9.79, 9.15, 7.23]], "Zn": [[3.38, 5.49, 10.74], [4.92, 8.13, 7.56], [2.0, 7.24, 1.3], [4.73, 10.79, 2.18], [6.8, 2.02, 7.48], [5.86, 5.07, 8.06], [5.12, 4.68, 2.29], [1.71, 7.98, 9.25], [8.56, 4.89, 0.07], [3.26, 2.13, 0.59], [10.43, 9.25, 4.07], [3.08, 6.48, 4.98], [9.54, 0.19, 9.69], [7.67, 7.06, 8.91], [7.34, 7.04, 5.69], [0.16, 5.59, 9.42], [1.89, 3.84, 1.99], [0.61, 4.58, 6.7], [1.96, 10.22, 6.0], [10.24, 1.84, 7.54], [7.19, 9.26, 2.83], [8.03, 3.92, 4.45], [6.76, 9.66, 9.46]]}}, "density": {"method": "The volume that VASP's r²SCAN+rVV10 gave after the learned potential's quench.", "known_error": "It was 4% from the measured density (root mean square) in 45 oxide glasses and dense films.", "g_per_cm3": 5.35}, "thermal_conductivity": {"method": "Calculated by the harmonic theory of Allen and Feldman, in r²SCAN+rVV10 without spin, by our plane-wave PAW DFT code. That relaxed the cell's atoms again at its volume, to 0.003 eV/Å, and found its force constants by perturbation theory, at 500 eV and Γ. They were interpolated to 4×4×4 wavevectors, with the long-ranged forces of the Born charges. A mode's diffusivity sums its couplings to the others by the heat flux, and we gave that sum's delta function a Gaussian's standard deviation of 1 meV, which is four spacings of the lower half of the modes. The modes have Bose–Einstein statistics, and the structure is frozen at every temperature. Anharmonicity, the long free paths of sound waves, any electrons' heat and a film's interfaces are left out.", "known_error": "It usually reads low, and it failed its check on films. For about 55 bulk oxide glasses at room temperature, it gave a median 0.8 of the measured value, and 0.65 to 1.1 for eight in ten. About a quarter of those were measured as diffusivities, which we multiplied by our own heat capacities. For 19 oxide and nitride films the median was 0.8 too, but that range was 0.5 to 1.6, and it predicted the changes between one laboratory's films no better than assuming none. In–Zn and In–Ga–Zn oxides read 0.45 to 0.75, and no oxide of Hf or Zr could be checked. Other temperatures are nearly unchecked, and the cold values can be much lower still, as Si₃N₄'s was at 100 K.", "cautions": ["Some of these results are doubtful; see the notes after them."], "at_300_k_w_per_m_k": 0.639, "along_x_y_and_z_at_300_k_w_per_m_k": [0.639, 0.646, 0.632], "by_temperature_w_per_m_k": {"100 K": 0.392, "150 K": 0.499, "200 K": 0.564, "250 K": 0.608, "300 K": 0.639, "400 K": 0.68, "500 K": 0.705, "600 K": 0.721}, "notes_on_the_results": {"cautions": ["In this cell, some interpolated modes away from Γ are imaginary, and are left out."]}}, "dielectric_response": {"method": "Perturbation theory in r²SCAN+rVV10 by our DFT code, on a shifted 2×2×2 mesh, with the ions' part from the harmonic modes at Γ. One soft mode can dominate that part in a cell.", "known_error": "These weren't themselves checked against measurements. In 356 oxide cells both constants were a median 2% above those of a method in VASP, whose static constant erred by about 25% against measured oxides. That one was 1.6 to 1.8 times too high for five of nine films with much La or Zr, and only 0.4 to 0.6 of the four highest measured constants, those of Nb₂O₅, SrTa₂O₆, LaLuO₃ and a bismuth borate.", "electronic_dielectric_constant": 3.46, "static_dielectric_constant": 12.5, "mean_born_charges_e": {"O": -1.86, "Si": 3.3, "W": 4.8, "Zn": 2.29}}, "run_times": ["r²SCAN+rVV10 relaxation, perturbation theory with a field and Allen–Feldman sums in our DFT code (102 atoms): 527 s on 16 vCPUs (AMD EPYC)."]}